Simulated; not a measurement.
{"formula": "SrPd4Sn12", "space_group": "Im-3", "property": "Mössbauer parameters", "of": {"nucleus": "119Sn"}, "method": {"name": "r²SCAN", "program": "dft", "known_error": "In our tests its isomer shifts missed 27 measured ones by 0.12 mm/s on average, and its splittings were typically a quarter off, and too large for tin(II)."}, "notes": ["The parameters are for atoms at rest. Velocities are for the γ ray of 23.87 keV. The splitting has the sign of eQVzz, for the excited level's tabulated quadrupole moment Q of −132 mb (Stone, IAEA, INDC(NDS)-0833, 2021).", "The isomer shift is against CaSnO₃ or SnO₂, from the density at the nucleus by a straight line that is fitted to the measured shifts of 27 sites. How well it ranks similar crystals hasn't been tested.", "Spin–orbit coupling is left out, which can move the gradients at and beside Sn. In our tests it moved some heavy elements' by next to nothing, and Bi's in Bi₂Se₃ by over half.", "The remaining notes are on the crystal's structure and ground state.", "r²SCAN puts grey tin, the reference for Sn, about 0.1 eV per atom too far below white tin, the metal (against the real difference in Mehl et al., arXiv:2010.07168). So a metal's formation energy can be about 0.1 eV too high for each Sn atom, as our fit to measured intermetallics also finds, with a wide scatter. That changes its energy above the hull only where elemental Sn is a competing phase."], "structure": {"cell": {"a": 9.481}, "sites": [["Sr", "2a", 0, 0, 0], ["Pd", "8c", 0.25, 0.25, 0.25], ["Sn", "24g", 0, 0.1604, 0.3455]], "relaxed_in": "r²SCAN", "starting_structure": "a calculated one from the Alexandria database"}, "values": {"sites": {"Sn": {"isomer_shift_mm_per_s": 2.26, "quadrupole_splitting_mm_per_s": -0.81, "Vzz_1e21_V_per_m2": 9.31, "asymmetry": 0.57, "Vzz_axis": "along ⟨100⟩"}}}, "ground_state": {"method": "r²SCAN", "program": "dft", "energy_above_hull_meV_per_atom": 32, "magnetic_order": "none"}, "notes_on_the_results": {"notes": ["By Löwdin's projections, Sn's valence shell holds 1.50 s and 2.51 p electrons, of which the p orbital along the axis of Vzz holds 0.77 electrons, and the two across it 0.87 each on average. These counts move charge from anions to cations, so they compare only between sites with like neighbours, and to about 0.03 electron. In our tests an imbalance of under 0.2 electron followed the gradient poorly. In a few test crystals an s electron was worth about +3.6 mm/s of shift, and a p electron −0.4."]}, "run_times": {"this_property": ["r²SCAN single point with electric field gradients (17 atoms, 8×8×8 k-mesh): 10 s on 16 vCPUs (AMD EPYC).", "r²SCAN single point with electric field gradients (17 atoms, 6×6×6 k-mesh): 27 s on 4 vCPUs (Intel Xeon).", "r²SCAN single point (17 atoms, 6×6×6 k-mesh): 48 s on 4 vCPUs (Intel Xeon).", "Together these used 7.7 vCPU-minutes."]}}